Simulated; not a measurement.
{"formula": "MgZnSe2", "space_group": "R3m", "property": "point defect", "of": {"defect": "Fe on Mg's site"}, "method": {"name": "r²SCAN+rVV10 supercell at one k-point, searched from several starting structures in PBEsol, corrected for its size, and set against HSE06's band edges", "program": "VASP 6.6.1, with our DFT code for the band edges and the permittivity, and pydefect 0.10.1 for the correction", "known_error": "Twenty-nine levels of Ti to Cu, nearly all in tetrahedral semiconductors, were 0.2 eV from measured ones on average, but both in gaps of over 3.5 eV were 0.8 too high; formation energies were 0.5 eV off for Schottky and Frenkel pairs, nearly all in halides, and a like calculation of neutral oxygen vacancies was 0.8 eV off."}, "notes": ["Charges from +2 to −2 were calculated, in a supercell of 48 atoms whose images lie 10.8 Å apart. There, at one mean-value k-point, away from Γ, VASP relaxed 25 defect structures with PBEsol, and then, with r²SCAN+rVV10, the best at each charge that the defect held. A relaxation stops, often at its first step in the second functional, once it is predicted to gain under 4 meV more in the first or 8 meV in the second, and that gain is counted. One that runs out of steps may have up to 50 meV left. The size correction (after Kumagai and Oba) uses a static permittivity of 7.7 to 8.2 by axis.", "Where Fe has a partly filled d or f shell, its levels are less sure, since r²SCAN misplaces such a shell.", "An electron that might trap itself beside it wasn't sought. Only the nearest neighbours are listed, so longer bonds may be left out. HSE06 often makes so wide a gap too narrow, by a few tenths of an eV or, in the widest, by over 2 eV, so levels may lie further from one edge or both than is given, and one just inside the true gap may be missed. The edges' error also passes into the formation energies of charged states, and of those with a shallow or localised carrier.", "The remaining notes are on the crystal's structure and ground state.", "The gap in r²SCAN+rVV10 is typically 20 to 30% too narrow, by our tests."], "caution": "Some of these results are doubtful; see the notes after them.", "structure": {"cell": {"a": 4.084, "c": 20.106}, "sites": [["Mg", "3a", 0, 0, 0], ["Zn", "3a", 0, 0, 0.5001], ["Se", "3a", 0, 0, 0.1279], ["Se", "3a", 0, 0, 0.6216]], "relaxed_in": "r²SCAN+rVV10", "starting_structure": "a calculated one from the Alexandria database"}, "values": {"host_band_gap_eV": 2.77, "stable_charges": [1, 0], "transition_levels": [{"charges": "+1/0", "above_valence_band_eV": 1.12, "below_conduction_band_eV": 1.64}], "formation_energy_with_fermi_level_at_valence_band_top_eV": {"+1": -0.8, "0": 0.33, "-1": 3.2}, "formation_energy_with_fermi_level_in_mid_gap_eV": 0.33, "growth_for_these_energies": {"favours_the_defect": "most", "chemical_potentials_from_elements_at_0_K_eV": {"Fe": -0.26, "Mg": -2.44}, "in_equilibrium_with": ["the phases into which the crystal would decompose, in its place", "solid MgSe from the Materials Project", "solid FeSe from the Materials Project"]}, "unpaired_electrons": {"+1": 5, "0": 4}, "capture_of_a_carrier": {"charge_before": 1, "captures": "electron", "zero_phonon_line_eV": 1.64, "relaxation_energy_eV": 0.25, "mean_phonon_energy_meV": 32, "huang_rhys_factor": 7.7, "classical_barrier_to_nonradiative_capture_eV": 1.94, "emission_peak_if_radiative_eV": 1.39, "emission_width_at_300_K_eV": 0.28}}, "ground_state": {"method": "r²SCAN+rVV10", "program": "our DFT code", "energy_above_hull_meV_per_atom": 32, "magnetic_order": "none"}, "notes_on_the_results": {"notes": ["Aligned by the mean electrostatic potential, HSE06's valence-band top lies 0.33 eV below r²SCAN+rVV10's, and its conduction-band bottom 0.21 eV above r²SCAN+rVV10's, whose gap is 2.22 eV with the supercell's settings. Unless it is said below, a deep level stays put while those edges move, so its depth changes by that edge's shift.", "No negative state was found to be stable in the gap (though the crossing (0/−1) lies only 0.11 eV inside the conduction band).", "At a charge of 0, with four unpaired electrons and 94% of the atoms' spin on one Fe, it has 4 Se at 2.45 to 2.49 Å, where Mg had 4 Se at 2.53 to 2.57 Å. At a charge of +1, with five unpaired electrons and 85% of the atoms' spin on one Fe, it has 4 Se at 2.41 to 2.45 Å, where Mg had 4 Se at 2.53 to 2.57 Å.", "These energies put the crystal 32 meV per atom above its competing phases of other formulas, so it is taken as level with them, which narrows the chemical potentials' range or fixes them.", "At a charge of +1 the defect can capture an electron from the conduction-band bottom, which frees 1.64 eV. The atoms then move, by 1.8 amu^½ Å in mass-weighted distance, and give 0.25 eV to phonons, so the emission peaks at 1.39 eV. Of that relaxation, 0.12 eV is the correction for the cell's size, mostly for the ions' polarisation beyond it. The motion and its forces are only those within the cell. By the forces that set off that motion, the phonons' mean energy is 32 meV, and so the Huang–Rhys factor is 7.7. That makes the band 0.21 eV wide at half its height in the cold, and 0.28 eV at 300 K. The two states' parabolas cross 1.9 eV up, which is the classical barrier to capture without light. Any error in HSE06's gap passes into these energies. Stiff modes rule the phonons' mean energy, so the Huang–Rhys factor is a lower bound. This isn't the light of a transition within Fe's own d or f shells, which wasn't calculated. In our tests in GaN, this method's emission peaks were 0.15 to 0.9 eV too low.", "With the Fermi level at the valence-band top, the formation energy is 9.34 eV at a charge of −2. By these runs that charge is never stable, and in a larger cell the defect may not keep it.", "With the Fermi level less than 0.80 eV above the valence-band top its energy is below zero, so it would form until it had pushed the Fermi level back.", "The remaining notes are on the crystal's structure and ground state.", "Another structure of this formula, one from Alexandria in space group Pna2_1, lies 8 meV per atom below the crystal."]}, "run_times": {"this_property": ["Our DFT code, r²SCAN single point, 2 runs (4 atoms): 5 s (108 k-points) and 8 s (500 k-points) on 4 vCPUs (AMD EPYC).", "Our DFT code, r²SCAN single point with band energies, 2 runs (4 atoms, 108 k-points): 4 s (bands at 3 k-points) and 6 s (bands at 68 k-points) on 4 vCPUs (AMD EPYC).", "Our DFT code, HSE06 single point (4 atoms, 108 k-points): 12 s on 16 vCPUs (AMD EPYC).", "Our DFT code, r²SCAN single point with band energies (4 atoms, 196 k-points, bands at 4 k-points): 4 s on 4 vCPUs (AMD EPYC).", "Our DFT code, r²SCAN DFPT Γ-point phonons, permittivity and Born charges with their ground state (4 atoms, 196 k-points, further k-points of its own for the field's response): 30 s on 4 vCPUs (AMD EPYC).", "pydefect, finite-size charge corrections, 26 runs: 2 to 4 s each on 4 vCPUs, summing to 60 s.", "Its runs, timed or not, include those on the perfect crystal, and any on an element, but not those behind its hull of competing phases."]}}